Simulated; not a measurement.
{"formula": "CeCu2Si2", "space_group": "I4/mmm", "property": "relaxed structure and ground state", "method": {"name": "LDA", "program": "dft", "in_general": "The crystal is relaxed with density functional theory in a plane-wave PAW code, using LDA, the local density approximation, with spin. DFT starts from a learned potential's guess (PET-MAD or PET-OMat) where that lies near the starting structure, and from the starting structure too where the guess goes far. A few collinear magnetic orders are tried wherever a moment survives, and the relaxation keeps the starting symmetry unless such an order lowers it. All this is at 0 K, for perfectly ordered crystals, without zero-point energy, spin–orbit coupling, a Hubbard U or long-range dispersion forces.", "caveats": ["Its PAW files were made for PBE, and in tests two programs' LDA formation energies typically differed by 0.01 eV per atom, and by 0.02 in oxides."]}, "notes": ["Ce's 4f electrons are in the valence. Functionals often place such levels poorly, and we haven't tested LDA on them."], "structure": {"cell": {"a": 4.005, "c": 9.596}, "sites": [["Ce", "2a", 0, 0, 0], ["Cu", "4d", 0, 0.5, 0.25], ["Si", "4e", 0, 0, 0.378]], "relaxed_in": "LDA", "starting_structure": "a measured one from the Crystallography Open Database", "before_relaxation": {"space_group": "I4/mmm", "cell": {"a": 4.092, "c": 9.91}, "sites": [["Ce", "2a", 0, 0, 0], ["Cu", "4d", 0, 0.5, 0.25], ["Si", "4e", 0, 0, 0.3794]]}}, "values": {"volume_Å3_per_atom": 15.39, "density_g_per_cm3": 6.98, "formation_energy_eV_per_atom": -0.589, "band_gap_eV": 0.0, "magnetic_order": "none"}, "measured": ["Measured at 198 K: a = 4.092 Å and c = 9.910 Å (Cao et al., Crystal Growth & Design, 2011; COD 4500157). The relaxed volume is 7.2% smaller. In the measured cell, the relaxed fractional coordinates put every atom within 0.02 Å of its measured place."], "notes_on_the_results": {"notes": ["Relaxed CeCu₂Si₂: space group I4/mmm, 5 atoms in the primitive cell, 15.39 Å³ per atom, 6.98 g/cm³", "Neighbours: Ce has 8 Si at 3.06 Å and 8 Cu at 3.12 Å [2 more Si at 3.63 Å]. Cu has 4 Si at 2.35 Å, 4 Cu at 2.83 Å and 4 Ce at 3.12 Å. Si has 1 Si at 2.34 Å, 4 Cu at 2.35 Å and 4 Ce at 3.06 Å [1 more Ce at 3.63 Å].", "Formation energy: −0.589 eV per atom, from fcc Ce (space group Fm-3m), fcc Cu (space group Fm-3m) and Si (space group Fd-3m).", "Magnetism: no moments. No lower state came from starting with parallel or opposed spins. The first, coarse run had moments, which died in the relaxation.", "Band gap (LDA): none, so it is a metal. The density of states at the Fermi level, averaged over about 0.1 eV, is 0.71 per eV per atom."]}, "run_times": {"this_calculation": ["LDA single point, 10 runs: from 2 s (5 atoms, 400 k-points, light settings) to 2.6 min (10 atoms, 256 k-points, spin-polarised, light settings) on 4 vCPUs, summing to 5.3 min.", "LDA relaxation, 2 runs (5 atoms, 512 k-points, spin-polarised, 6 steps): 42 to 49 s each on 4 vCPUs (AMD EPYC).", "LDA single point with band energies (5 atoms, 576 k-points, bands at 284 k-points): 7 s on 4 vCPUs (AMD EPYC).", "Together these used 28 vCPU-minutes."]}}